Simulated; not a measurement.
{"series": "Reduction of Fe(III) with 3 × L, at a net charge of 0, to Fe(II), with no proton", "what_changes": "the ligand L", "about": "These values are gathered from the members' own records, and the series may have further members that aren't given here. A pair of members is compared in the methods that have both. The methods disagree on it if two put it in opposite orders, each by more than any stated margin, and it's otherwise too close to tell if one is within that margin. Signs are counted likewise. A percentage is null where the mean size is within the margin. Agreement between methods doesn't show that they're right.", "quantities": [{"quantity": "standard potential against the hydrogen electrode, in V, with 12 outer waters", "methods_and_checks": ["Single points in def2-TZVPD and SMD water, with any CCSD(T) in a local approximation (DLPNO) and near its basis limit, on B3LYP-D4's structures and vibrations of the lowest forms that a learned potential proposed, at 25 °C. Any CCSD(T) has ωB97M-V's outer waters. All methods share their arrangements, which scatter by about 6 kJ/mol a solute, so small differences between members may be chance. Against 76 potentials that were measured, or follow from measured constants, ωB97M-V's values with 12 outer waters were 0.20 V off on average (34% of their mean size), with a mean error of +0.12. The other methods' average misses were: PBE0-D3(BJ) 0.19, r²SCAN-D4 0.31, CCSD(T) 0.08 (on 12). Between like-charged cases that differ only in the ion or the ligand, the 104 changes were off by 35% of their measured mean size, and 96% of the 83 of 0.2 V or more had the right sign. Within one oxidation state, the 46 changes were off by 14% of their measured mean size, and 100% of the 35 of 0.2 V or more had the right sign. The check of ωB97M-V, whose marks were 0.3 V, 50% and 85%, was passed."], "members": [{"member": "chloride", "note": "[FeCl₃(H₂O)₃] + e⁻ ⇌ [FeCl₃(H₂O)₃]⁻.", "ωB97M-V": 0.9, "PBE0-D3(BJ)": 0.74, "r²SCAN-D4": 0.17}, {"member": "cyanide", "note": "[Fe(CN)₃(H₂O)₃] + e⁻ ⇌ [Fe(CN)₃(H₂O)₃]⁻. Its record lists a doubt.", "ωB97M-V": 0.61, "PBE0-D3(BJ)": 0.68, "r²SCAN-D4": -0.24}, {"member": "fluoride", "note": "[FeF₃(H₂O)₃] + e⁻ ⇌ [FeF₃(H₂O)₃]⁻.", "ωB97M-V": 0.51, "PBE0-D3(BJ)": 0.37, "r²SCAN-D4": -0.12}], "agreement": {"margin": 0.05, "all methods": {"on_each_member's_sign": {"agree": 1, "disagree": 2}, "on_each_pair's_order": {"agree": 2, "disagree": 1}}, "PBE0-D3(BJ) against ωB97M-V": {"on_each_member's_sign": {"agree": 3, "disagree": 0}, "on_each_pair's_order": {"agree": 3, "disagree": 0}, "mean_difference": -0.0767, "mean_absolute_difference_as_percent_of_the_mean_size": 18.3, "mean_absolute_difference_in_changes_between_members_as_percent_of_their_mean_size": 59.0}, "r²SCAN-D4 against ωB97M-V": {"on_each_member's_sign": {"agree": 1, "disagree": 2}, "on_each_pair's_order": {"agree": 2, "disagree": 1}, "mean_difference": -0.737, "mean_absolute_difference_as_percent_of_the_mean_size": 109.4, "mean_absolute_difference_in_changes_between_members_as_percent_of_their_mean_size": 56.4}}}, {"quantity": "standard potential against the hydrogen electrode, in V, with no outer waters", "methods_and_checks": ["Single points in def2-TZVPD and SMD water, with any CCSD(T) in a local approximation (DLPNO) and near its basis limit, on B3LYP-D4's structures and vibrations of the lowest forms that a learned potential proposed, at 25 °C. Each species' form was chosen by ωB97M-V, allowing for outer waters, and so needn't be its lowest without them, or in another method. Against 76 potentials that were measured, or follow from measured constants, ωB97M-V's values with no outer waters were 0.47 V off on average (83% of their mean size), with a mean error of +0.43. The other methods' average misses were: PBE0-D3(BJ) 0.36, r²SCAN-D4 0.27, LC-ωPBE-D3(BJ) 0.44, CCSD(T) 0.29 (on 12). Between like-charged cases that differ only in the ion or the ligand, the 104 changes were off by 29% of their measured mean size, and 99% of the 83 of 0.2 V or more had the right sign. Within one oxidation state, the 46 changes were off by 18% of their measured mean size, and 100% of the 35 of 0.2 V or more had the right sign. The check of ωB97M-V, whose marks were 0.3 V, 50% and 85%, was missed."], "members": [{"member": "chloride", "note": "[FeCl₃(H₂O)₃] + e⁻ ⇌ [FeCl₃(H₂O)₂]⁻ + H₂O.", "ωB97M-V": 1.05, "PBE0-D3(BJ)": 0.7, "r²SCAN-D4": 0.13, "LC-ωPBE-D3(BJ)": 1.04}, {"member": "cyanide", "note": "[Fe(CN)₃(H₂O)₃] + e⁻ ⇌ [Fe(CN)₃(H₂O)₃]⁻. Its record lists a doubt.", "ωB97M-V": 0.89, "PBE0-D3(BJ)": 0.72, "r²SCAN-D4": -0.15, "LC-ωPBE-D3(BJ)": 0.48}, {"member": "fluoride", "note": "[FeF₃(H₂O)₃] + e⁻ ⇌ [FeF₃(H₂O)₂]⁻ + H₂O.", "ωB97M-V": 0.17, "PBE0-D3(BJ)": -0.1, "r²SCAN-D4": -0.65, "LC-ωPBE-D3(BJ)": 0.21}], "agreement": {"margin": 0.05, "all methods": {"on_each_member's_sign": {"agree": 1, "disagree": 2}, "on_each_pair's_order": {"agree": 2, "disagree": 0, "too_close_to_tell": 1}}, "PBE0-D3(BJ) against ωB97M-V": {"on_each_member's_sign": {"agree": 2, "disagree": 1}, "on_each_pair's_order": {"agree": 2, "disagree": 0, "too_close_to_tell": 1}, "mean_difference": -0.263, "mean_absolute_difference_as_percent_of_the_mean_size": 37.4, "mean_absolute_difference_in_changes_between_members_as_percent_of_their_mean_size": 20.5}, "r²SCAN-D4 against ωB97M-V": {"on_each_member's_sign": {"agree": 1, "disagree": 2}, "on_each_pair's_order": {"agree": 3, "disagree": 0}, "mean_difference": -0.927, "mean_absolute_difference_as_percent_of_the_mean_size": 131.8, "mean_absolute_difference_in_changes_between_members_as_percent_of_their_mean_size": 25.0}, "LC-ωPBE-D3(BJ) against ωB97M-V": {"on_each_member's_sign": {"agree": 3, "disagree": 0}, "on_each_pair's_order": {"agree": 3, "disagree": 0}, "mean_difference": -0.127, "mean_absolute_difference_as_percent_of_the_mean_size": 21.8, "mean_absolute_difference_in_changes_between_members_as_percent_of_their_mean_size": 51.1}}}]}